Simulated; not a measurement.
{"formula": "Cr3(P2O7)2", "space_group": "P-1", "property": "electric field gradients and quadrupole couplings", "method": {"name": "r²SCAN+U (U = 1 eV on Cr)", "program": "dft", "known_error": "In our tests on 74 crystals, none a known magnet or with a U, 83 quadrupole couplings lay typically 10% from the measured ones, but small ones can be far off, and in four salts with nearly degenerate d orbitals Fe's Mössbauer splittings were mostly 1.6 to 3 times too large."}, "notes": ["The gradients are for atoms at rest. Vzz is the tensor's principal value of largest size. A coupling is the size of eQVzz/h, for the isotope's tabulated quadrupole moment Q (Stone, IAEA, INDC(NDS)-0833, 2021). A site's number counts its element's sites in the structure's order.", "The gradients are those of the magnetic state, whose order, uneven filling of the orbitals or slight distortion can give a site a gradient or an asymmetry that the structure's symmetry forbids. Where it makes a site's atoms differ, the largest is given. An NQR line leaves out the hyperfine field of that order, which would split it.", "The remaining notes are on the crystal's structure and ground state.", "In our tests on oxides, the gap in r²SCAN with a U missed measured ones by 0.5 eV on average, and was about as often too wide as too narrow.", "r²SCAN+U can choose the wrong magnetic order, or give one to a crystal that really has none."], "caution": "Some of these results are doubtful; see the notes after them.", "values": {"sites": {"Cr1": {"Vzz_1e21_V_per_m2": -4.97, "asymmetry": 0.66, "isotope": "53Cr", "quadrupole_coupling_size_MHz": 18.0, "highest_NQR_line_MHz": 9.65}, "Cr2": {"Vzz_1e21_V_per_m2": 2.36, "asymmetry": 0.67, "isotope": "53Cr", "quadrupole_coupling_size_MHz": 8.54, "highest_NQR_line_MHz": 4.58}, "Cr3": {"Vzz_1e21_V_per_m2": 1.39, "asymmetry": 0.24, "isotope": "53Cr", "quadrupole_coupling_size_MHz": 5.03, "highest_NQR_line_MHz": 2.54}, "Cr4": {"Vzz_1e21_V_per_m2": -2.49, "asymmetry": 0.76, "isotope": "53Cr", "quadrupole_coupling_size_MHz": 9.04, "highest_NQR_line_MHz": 4.94}, "P1": {"Vzz_1e21_V_per_m2": -4.88, "asymmetry": 0.93}, "P2": {"Vzz_1e21_V_per_m2": -5.19, "asymmetry": 0.88}, "P3": {"Vzz_1e21_V_per_m2": 5.41, "asymmetry": 0.41}, "P4": {"Vzz_1e21_V_per_m2": -5.5, "asymmetry": 0.73}, "O1": {"Vzz_1e21_V_per_m2": 9.39, "asymmetry": 0.56, "Vzz_axis": "at 14° to its shortest bond (to P)", "isotope": "17O", "quadrupole_coupling_size_MHz": 5.81, "highest_NQR_line_MHz": 1.65}, "O2": {"Vzz_1e21_V_per_m2": 11.4, "asymmetry": 0.08, "Vzz_axis": "towards a neighbouring P", "isotope": "17O", "quadrupole_coupling_size_MHz": 7.06, "highest_NQR_line_MHz": 2.11}, "O3": {"Vzz_1e21_V_per_m2": 10.2, "asymmetry": 0.07, "Vzz_axis": "towards a neighbouring P", "isotope": "17O", "quadrupole_coupling_size_MHz": 6.34, "highest_NQR_line_MHz": 1.9}, "O4": {"Vzz_1e21_V_per_m2": -9.41, "asymmetry": 0.96, "Vzz_axis": "at 85° to its shortest bond (to P)", "isotope": "17O", "quadrupole_coupling_size_MHz": 5.83, "highest_NQR_line_MHz": 1.55}, "O5": {"Vzz_1e21_V_per_m2": 14.5, "asymmetry": 0.33, "Vzz_axis": "at 19° to its shortest bond (to P)", "isotope": "17O", "quadrupole_coupling_size_MHz": 8.99, "highest_NQR_line_MHz": 2.64}, "O6": {"Vzz_1e21_V_per_m2": 8.97, "asymmetry": 0.9, "Vzz_axis": "towards a neighbouring P", "isotope": "17O", "quadrupole_coupling_size_MHz": 5.55, "highest_NQR_line_MHz": 1.49}, "O7": {"Vzz_1e21_V_per_m2": 10.1, "asymmetry": 0.26, "Vzz_axis": "towards a neighbouring P", "isotope": "17O", "quadrupole_coupling_size_MHz": 6.24, "highest_NQR_line_MHz": 1.85}, "O8": {"Vzz_1e21_V_per_m2": 10.4, "asymmetry": 0.14, "Vzz_axis": "at 14° to its shortest bond (to P)", "isotope": "17O", "quadrupole_coupling_size_MHz": 6.41, "highest_NQR_line_MHz": 1.92}, "O9": {"Vzz_1e21_V_per_m2": -9.6, "asymmetry": 0.86, "Vzz_axis": "at 85° to its shortest bond (to P)", "isotope": "17O", "quadrupole_coupling_size_MHz": 5.94, "highest_NQR_line_MHz": 1.61}, "O10": {"Vzz_1e21_V_per_m2": 13.7, "asymmetry": 0.39, "Vzz_axis": "at 22° to its shortest bond (to P)", "isotope": "17O", "quadrupole_coupling_size_MHz": 8.47, "highest_NQR_line_MHz": 2.47}, "O11": {"Vzz_1e21_V_per_m2": 9.55, "asymmetry": 0.7, "Vzz_axis": "towards a neighbouring P", "isotope": "17O", "quadrupole_coupling_size_MHz": 5.91, "highest_NQR_line_MHz": 1.64}, "O12": {"Vzz_1e21_V_per_m2": 9.83, "asymmetry": 0.12, "Vzz_axis": "towards a neighbouring P", "isotope": "17O", "quadrupole_coupling_size_MHz": 6.09, "highest_NQR_line_MHz": 1.82}, "O13": {"Vzz_1e21_V_per_m2": 9.97, "asymmetry": 0.44, "Vzz_axis": "towards a neighbouring P", "isotope": "17O", "quadrupole_coupling_size_MHz": 6.17, "highest_NQR_line_MHz": 1.79}, "O14": {"Vzz_1e21_V_per_m2": 11.1, "asymmetry": 0.29, "Vzz_axis": "towards a neighbouring P", "isotope": "17O", "quadrupole_coupling_size_MHz": 6.89, "highest_NQR_line_MHz": 2.03}}}, "structure": {"cell": {"a": 4.726, "b": 7.894, "c": 12.695, "alpha": 89.66, "beta": 89.63, "gamma": 87.74}, "sites": [["Cr", "1a", 0, 0, 0], ["Cr", "1h", 0.5, 0.5, 0.5], ["Cr", "2i", 0.2126, 0.9897, 0.7633], ["Cr", "2i", 0.2663, 0.4911, 0.7306], ["P", "2i", 0.001, 0.7535, 0.5615], ["P", "2i", 0.2601, 0.2625, 0.1563], ["P", "2i", 0.2677, 0.7947, 0.3489], ["P", "2i", 0.474, 0.2506, 0.9373], ["O", "2i", 0.018, 0.7986, 0.2738], ["O", "2i", 0.0234, 0.876, 0.6501], ["O", "2i", 0.0899, 0.4001, 0.2086], ["O", "2i", 0.0942, 0.0965, 0.1399], ["O", "2i", 0.1503, 0.8412, 0.464], ["O", "2i", 0.1795, 0.5877, 0.5838], ["O", "2i", 0.2257, 0.7962, 0.0329], ["O", "2i", 0.2962, 0.2915, 0.4656], ["O", "2i", 0.3118, 0.0872, 0.9083], ["O", "2i", 0.3135, 0.3249, 0.0384], ["O", "2i", 0.395, 0.6112, 0.3624], ["O", "2i", 0.4415, 0.3824, 0.8543], ["O", "2i", 0.4558, 0.7801, 0.7925], ["O", "2i", 0.4882, 0.9192, 0.3224]], "relaxed_in": "r²SCAN+U (U = 1 eV on Cr)", "starting_structure": "a calculated one from the Materials Project"}, "ground_state": {"method": "r²SCAN+U", "program": "dft", "energy_above_hull_meV_per_atom": 6, "magnetic_order": "ferrimagnetic", "kind_of_order_is_decided_in_this_method": false}, "notes_on_the_results": {"notes": ["By Löwdin's projections, O10's p orbital along the axis of Vzz holds 1.48 electrons, and the two across it 1.81 each on average; O2's p orbital along the axis of Vzz holds 1.54 electrons, and the two across it 1.79 each on average; O5's p orbital along the axis of Vzz holds 1.47 electrons, and the two across it 1.81 each on average. These counts move charge from anions to cations, so they compare only between sites with like neighbours, and to about 0.03 electron. In our tests such counts followed large changes of a gradient, but not always those of about 10%.", "Where the asymmetry is near 1, Vzz's sign and axis say little.", "The remaining notes are on the crystal's structure and ground state.", "The magnetic order is undecided, since the lowest states are too close to rank with confidence.", "The gap depends on the order: in r²SCAN+U and on the same k-points, another state, with opposed spins and no net moment, has a gap that is 0.09 eV wider.", "The electrons with a U may settle in several states, and this is the lowest that a search found in this cell."]}, "run_times": {"this_property": ["r²SCAN+U single point with electric field gradients (42 atoms, 96 k-points, spin-polarised): 60 s on 16 vCPUs (AMD EPYC).", "r²SCAN+U single point (42 atoms, 96 k-points, spin-polarised): 91 s on 16 vCPUs (AMD EPYC).", "Together these used 40 vCPU-minutes."]}}